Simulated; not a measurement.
{"formula": "CuGaSeS", "space_group": "Cc", "property": "Seebeck coefficient against doping and temperature", "of": {"carriers": "electrons"}, "method": {"name": "Boltzmann equation at a constant relaxation time, on HSE06's bands with spin–orbit coupling, as our own script fitted them to its levels and r²SCAN's", "program": "The DFT code and BoltzTraP2 26.3.1", "known_error": "In our tests on 16 doped crystals with gaps under 1 eV in r²SCAN, it missed 66 measured coefficients by 20 μV/K in the median, and nine in ten by under 70."}, "notes": ["BoltzTraP2 interpolated the bands from 452 k-points that symmetry leaves distinct, and misses further points near the edges by about 2 meV.", "Each mass is that of one parabolic band with as many electrons and the same conductivity or Seebeck coefficient.", "The values without an axis are for grains of all orientations side by side. In so low a symmetry the axes are the conductivity's principal ones, which are found anew at each doping and temperature.", "While one sign of carrier conducts, the coefficient depends on how the relaxation time changes with energy, and not on its length. The second set of values has scattering in proportion to the density of states, which in doped crystals missed measurements by more, nearly always falling short, and sometimes had the wrong sign.", "The highest power factor is sought among the dopings of 10¹⁷ to 10²¹ per cm³ that give the coefficient the carriers' own sign, and leave the Fermi level within 0.5 eV of the gap.", "Doping only moves the Fermi level in the static crystal's bands, which is crude at 10²¹ per cm³. Phonon drag and polarons are left out, and whether the crystal can be so doped or so heated isn't calculated.", "The remaining notes are on the crystal's structure and ground state.", "r²SCAN puts Cu's and Ag's filled d levels too high, so such a compound's gap is typically 0.6 to 1.1 eV too narrow, and can close."], "caution": "Some of these results are doubtful; see the notes after them.", "values": {"net_doping_per_cm3": [1e+18, 1e+19, 1e+20, 1e+21], "seebeck_coefficient_microvolt_per_K": {"300 K": [-257, -97, -26, null], "600 K": [-349, -167, -53, null], "900 K": [-406, -217, -81, null]}, "seebeck_coefficient_with_scattering_by_density_of_states_microvolt_per_K": {"300 K": [-207, -59, -6, null], "600 K": [-292, -115, -13, null], "900 K": [-344, -157, -24, null]}, "seebeck_coefficient_by_axis_microvolt_per_K": {"best conducting": {"300 K": [-257, -97, -27, null], "600 K": [-349, -167, -53, null], "900 K": [-406, -218, -81, null]}, "second": {"300 K": [-257, -97, -26, null], "600 K": [-348, -166, -53, null], "900 K": [-406, -218, -81, null]}, "third": {"300 K": [-257, -97, -26, null], "600 K": [-349, -167, -52, null], "900 K": [-406, -217, -80, null]}}, "conductivity_over_relaxation_time_1e18_per_ohm_m_s": {"300 K": [0.17, 1.6, 11, null], "600 K": [0.16, 1.5, 11, null], "900 K": [0.14, 1.4, 10, null]}, "conductivity_over_relaxation_time_by_axis_1e18_per_ohm_m_s": {"best conducting": {"300 K": [0.18, 1.6, 12, null], "600 K": [0.16, 1.5, 11, null], "900 K": [0.15, 1.4, 11, null]}, "second": {"300 K": [0.17, 1.5, 11, null], "600 K": [0.15, 1.5, 11, null], "900 K": [0.14, 1.3, 10, null]}, "third": {"300 K": [0.17, 1.5, 11, null], "600 K": [0.15, 1.5, 11, null], "900 K": [0.14, 1.3, 10, null]}}, "undoped_seebeck_coefficient_microvolt_per_K": {"900 K": -610}, "undoped_seebeck_coefficient_with_scattering_by_density_of_states_microvolt_per_K": {"900 K": -959}, "undoped_seebeck_coefficient_by_axis_microvolt_per_K": {"best conducting": {"900 K": -502}, "second": {"900 K": -706}, "third": {"900 K": -630}}, "undoped_conductivity_over_relaxation_time_1e18_per_ohm_m_s": {"900 K": 0.0001}, "undoped_conductivity_over_relaxation_time_by_axis_1e18_per_ohm_m_s": {"best conducting": {"900 K": 0.00011}, "second": {"900 K": 9.9e-05}, "third": {"900 K": 9.8e-05}}, "undoped_carriers_of_each_sign_per_cm3": {"900 K": 570000000000000.0}, "fermi_level_above_the_conduction_band_bottom_eV": {"300 K": [-0.01, 0.1, 0.39, null], "600 K": [-0.08, 0.07, 0.38, null], "900 K": [-0.17, 0.03, 0.37, null]}, "conductivity_mass_in_electron_masses": {"300 K": [0.17, 0.18, 0.25, null], "600 K": [0.18, 0.19, 0.26, null], "900 K": [0.2, 0.21, 0.27, null]}, "seebeck_mass_in_electron_masses": {"300 K": [0.16, 0.16, 0.19, null], "600 K": [0.16, 0.17, 0.19, null], "900 K": [0.17, 0.17, 0.2, null]}, "highest_power_factor_over_relaxation_time_1e10_W_per_m_K2_s": {"300 K": 1.5, "600 K": 4.2, "900 K": 7.6}, "doping_at_that_power_factor_per_cm3": {"300 K": 6e+18, "600 K": 2e+19, "900 K": 3e+19}, "seebeck_coefficient_at_that_power_factor_microvolt_per_K": {"300 K": -130, "600 K": -136, "900 K": -135}, "gap_of_these_bands_eV": 1.72}, "structure": {"cell": {"a": 7.725, "b": 7.727, "c": 6.614, "beta": 125.33}, "sites": [["Cu", "4a", 0, 0.1403, 0], ["Ga", "4a", 0.0201, 0.3806, 0.5007], ["Se", "4a", 0.1366, 0.1216, 0.7502], ["S", "4a", 0.139, 0.3764, 0.2509]], "relaxed_in": "r²SCAN", "starting_structure": "a calculated one from the Open Quantum Materials Database"}, "ground_state": {"method": "r²SCAN", "program": "dft", "energy_above_hull_meV_per_atom": 5, "magnetic_order": "none"}, "notes_on_the_results": {"notes": ["The bands are r²SCAN's, corrected by a fit to HSE06's own levels at 41 k-points. Near the edges the fit misses a point that is left out of it by about 4 meV, on average.", "The bands have a gap of 1.72 eV, against a gap of 0.90 eV in r²SCAN with spin–orbit coupling.", "Within 0.3 eV of their bottom, the conduction bands have minima at Γ (one valley).", "The undoped values hang on the gap, and the coefficient above all on the assumption that electrons and holes have the same relaxation time. At 900 K they hold only for a perfect crystal, since a real one's defects can outnumber so few carriers. At 900 K the coefficient can be tens of μV/K off, since the sums count no state over 18 kT from the Fermi level. At 300 and 600 K the gap is too wide for the sums to give them.", "A null Seebeck coefficient at one doping is where the Fermi level would lie over 0.5 eV beyond the gap, which wasn't calculated."]}, "run_times": {"this_property": ["r²SCAN+SOC single point with band energies, 8 runs (8 atoms, 128 k-points): from 20 s (bands at 10 k-points) to 39 s (bands at 29 k-points) on 16 vCPUs (AMD EPYC), summing to 4.1 min.", "Gaussian-process model of a hybrid's correction to the bands, 3 runs: 2 s each on 4 vCPUs (AMD EPYC), summing to 6 s.", "HSE06+SOC single point with band energies, 2 runs (8 atoms, 3×3×3 k-mesh, light settings): 88 s (bands at 13 k-points) and 2.2 min (bands at 18 k-points) on 16 vCPUs (AMD EPYC).", "BoltzTraP2, band interpolation and Boltzmann transport (8 atoms, 12 bands, 452 irreducible k-points): 33 s on 4 vCPUs (AMD EPYC).", "BoltzTraP2, band interpolation and search for valleys (8 atoms, 12 bands, 452 irreducible k-points): 27 s on 4 vCPUs (AMD EPYC).", "Together these used 2.1 vCPU-hours."]}}